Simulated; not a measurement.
{"formula": "K3Cu3P2", "space_group": "R-3m", "property": "dielectric response", "method": {"name": "r²SCAN perturbation theory, at 0 K", "program": "dft", "known_error": "In our tests against measurements, in r²SCAN, electronic permittivities over 5, in transition metals' compounds, were typically 16% too high (12 crystals), and static ones under 20 in those compounds were 13% off (10, mostly measured at room temperature)."}, "notes": ["In our tests on crystals that have gaps under 1.5 eV and no Pb or Bi, the electronic permittivity was up to 40% off.", "Our six compounds of Cu had electronic permittivities 15 to 38% too high.", "The indices and the reflectance, at normal incidence, hold well below the gap and above the vibrations, and the polarisability is by Clausius and Mossotti's relation. A single permittivity is a mean over directions, and the single index and the reflectance follow from the mean electronic permittivity. The principal indices are listed lowest first, and the birefringence is their spread.", "Tensors have x along a and y in the plane of a and b, and a Born tensor is that of the atom at its site's listed position, with a row for each direction of the field. An element's sites are numbered in the structure's order.", "The listed frequencies are harmonic, at Γ and transverse, with each degenerate set given once. Stability away from Γ wasn't calculated.", "The remaining notes are on the crystal's structure and ground state.", "The gap in r²SCAN is typically 20 to 30% too narrow, by our tests."], "caution": "Some of these results are doubtful; see the notes after them.", "structure": {"cell": {"a": 5.674, "c": 19.913}, "sites": [["K", "3a", 0, 0, 0], ["K", "6c", 0, 0, 0.4084], ["Cu", "9d", 0.5, 0, 0.5], ["P", "6c", 0, 0, 0.243]], "relaxed_in": "r²SCAN", "starting_structure": "a measured one from the Crystallography Open Database"}, "values": {"static_permittivity": 10.9, "electronic_permittivity": 6.74, "ionic_permittivity": 4.21, "refractive_index": 2.6, "principal_refractive_indices": [2.253, 2.752, 2.752], "birefringence": 0.499, "reflectance_below_the_gap": 0.197, "electronic_polarisability_Å3_per_formula_unit": 29.0, "static_permittivity_tensor": [[11.2, 0, 0], [0, 11.2, 0], [0, 0, 10.5]], "electronic_permittivity_tensor": [[7.57, 0, 0], [0, 7.57, 0], [0, 0, 5.07]], "born_charges_e": [{"site": "K1", "mean": 1.3, "tensor": [[1.15, 0, 0], [0, 1.15, 0], [0, 0, 1.61]]}, {"site": "K2", "mean": 1.06, "tensor": [[1.05, 0, 0], [0, 1.05, 0], [0, 0, 1.1]]}, {"site": "Cu", "mean": 0.04, "tensor": [[-0.56, 0, 0], [0, 0.7, 1.04], [0, 0.44, -0.03]]}, {"site": "P", "mean": -1.77, "tensor": [[-1.72, 0, 0], [0, -1.72, 0], [0, 0, -1.85]]}], "infrared_active_frequencies_cm-1": [79, 84, 87, 95, 120, 124, 147, 322, 371], "permittivity_that_each_adds": [0.79, 1.48, 0.23, 0.19, 0.73, 0.0, 0.31, 0.37, 0.11], "other_optical_frequencies_cm-1": [117, 127, 140, 263, 331], "highest_polar_longitudinal_frequency_cm-1": 384}, "ground_state": {"method": "r²SCAN", "program": "dft", "energy_above_hull_meV_per_atom": 0, "magnetic_order": "none"}, "notes_on_the_results": {"notes": ["The k-mesh may be coarse for the vibrations. It wasn't refined further, since a small error in their forces would change the static permittivity by under 4%.", "Of the 4.21 that the ions add to the mean permittivity, 1.48 comes from the vibration at 84 cm⁻¹ (kinetic energy 79% K and 18% Cu), 0.79 from that at 79 cm⁻¹ (71% K and 20% Cu) and 0.73 from that at 120 cm⁻¹ (70% K, 19% Cu and 11% P). The polar vibrations' mean frequency, weighted by what each adds and taken over inverse squares, is 96 cm⁻¹.", "The lowest optical vibration's kinetic energy is 71% K and 20% Cu, and the highest one's 59% P and 41% Cu.", "The structure's symmetry forbids piezoelectricity."]}, "run_times": {"this_property": ["r²SCAN DFPT Γ-point phonons, permittivity and Born charges with their ground state (8 atoms, 108 k-points, further k-points of its own for the field's response): 28 s on 16 vCPUs (AMD EPYC)."]}}